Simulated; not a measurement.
{"formula": "CuMoF6", "space_group": "I4/mmm", "property": "a calculation that gave no result", "of": {"calculation": "magnetocrystalline anisotropy", "settings": {"functional": "r2SCAN", "self-consistent": false}}, "method": {"name": "magnetocrystalline anisotropy, for the crystal as relaxed in r²SCAN+U (U = 2.7 eV on Mo)", "program": "dft"}, "notes": ["The remaining notes are on the crystal's structure and ground state.", "The gap in r²SCAN+U may be too narrow, but a U on Mo or W can also open a gap in a crystal that is really a metal.", "r²SCAN+U can choose the wrong magnetic order, or give one to a crystal that really has none.", "With a U, an order of the d orbitals can distort a crystal far more than it really does."], "caution": "The crystal's structure or ground state is in some doubt; see the notes after the results.", "structure": {"cell": {"a": 5.673, "c": 7.774}, "sites": [["Cu", "2a", 0, 0, 0], ["Mo", "2b", 0, 0, 0.5], ["F", "4e", 0, 0, 0.2394], ["F", "8h", 0.2589, 0.2589, 0]], "relaxed_in": "r²SCAN+U (U = 2.7 eV on Mo)", "starting_structure": "a calculated one from the Open Quantum Materials Database"}, "ground_state": {"method": "r²SCAN+U", "program": "dft", "energy_above_hull_meV_per_atom": 38, "magnetic_order": "ferromagnetic"}, "notes_on_the_results": {"notes": ["The anisotropy is not settled, since in r²SCAN the spins don't keep the calculated order.", "The remaining notes are on the crystal's structure and ground state.", "The crystal's relaxation began in space group Fm-3m with 8 atoms in the primitive cell, and didn't keep that symmetry.", "The crystal lies 38 meV per atom above another structure of this formula, one from the Materials Project in space group P-1."]}, "run_times": {"this_calculation": ["r²SCAN single point with force-theorem magnetic anisotropy, stopped by an error (8 atoms, 5×5×5 k-mesh, spin-polarised): 14 s on 16 vCPUs (AMD EPYC).", "r²SCAN single point, 3 runs (8 atoms, spin-polarised): from 14 s (5×5×5 k-mesh) to 29 s (7×7×7 k-mesh) on 4 vCPUs (AMD EPYC), summing to 57 s.", "Together these used 7.5 vCPU-minutes."]}}